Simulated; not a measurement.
{"formula": "BaYCuSe3", "space_group": "Cmcm", "property": "core-level shift in X-ray photoemission", "of": {"line": "Cu 2p", "reference": "copper, in space group 225"}, "method": {"name": "r²SCAN without spin–orbit coupling, with a core electron taken out of one atom in a supercell of 36 atoms, and the valence electrons relaxed (ΔSCF). Our own script subtracts the reference crystal's result", "program": "VASP 6.6.1, with our DFT code and pydefect 0.10.1 for a charged supercell's images", "known_error": "In our tests on 31 lines of mostly covalent crystals with a gap and no oxygen or halogen, it missed the measured shifts by 0.3 eV on average, usually too high, and by about 0.9 in diamond, AlN and ZnS, while in ionic oxides most shifts were about 1 eV too high."}, "notes": ["The hole leaves the supercell charged. The screening part includes a correction of +0.31 eV for its periodic images, with the electrons' permittivity of 6.2 to 7.0 that our DFT code gives in r²SCAN.", "Counted from the valence band's top, as the known error's measurements of such crystals are too, a shift tells as much of that top as of the atom's charge. Counted from the Fermi level, as most spectra are, the line would lie higher by up to that top's real distance from the conduction band. The top is r²SCAN's, whose error differs between kinds of state, so a small shift between two crystals with unlike tops may be the functional's.", "A positive shift is a higher binding energy than the reference's. The initial-state part is from the level's depth in the ground state, and the screening part is positive where the hole is screened less well than in the reference. Satellites, vibrations and surfaces are left out.", "The level's depth is from the crystal's own cell, and the screening part from two runs of the supercell with the same settings, with the hole and without. There the hole's atom is a species of its own, and the others may have softer PAW files.", "The reference was calculated at its measured structure.", "The remaining notes are on the crystal's structure and ground state.", "r²SCAN+rVV10 puts Cu's and Ag's filled d levels too high, so such a compound's gap is typically 0.6 to 1.1 eV too narrow, and can close."], "values": {"binding_energy_from_the_valence_band_top_eV": 932.33, "binding_energy_shift_eV": -0.37, "initial_state_part_eV": -1.41, "screening_part_eV": 1.04, "counted_from": "the valence band's top", "reference_counted_from": "the Fermi level"}, "structure": {"cell": {"a": 4.148, "b": 13.908, "c": 10.591}, "sites": [["Ba", "4c", 0, 0.2538, 0.25], ["Y", "4a", 0, 0, 0], ["Cu", "4c", 0, 0.533, 0.25], ["Se", "4c", 0, 0.9321, 0.25], ["Se", "8f", 0, 0.3648, 0.5616]], "relaxed_in": "r²SCAN+rVV10", "starting_structure": "a calculated one from the Materials Project"}, "ground_state": {"method": "r²SCAN+rVV10", "program": "our DFT code", "energy_above_hull_meV_per_atom": 0, "magnetic_order": "none"}, "run_times": {"this_property": ["Our DFT code, r²SCAN DFPT permittivity and Born charges with their ground state (12 atoms, 80 k-points, further k-points of its own for the field's response): 55 s on 16 vCPUs (AMD EPYC).", "pydefect, image-charge correction: 1 s on 4 vCPUs (AMD EPYC).", "Its runs, timed or not, include those on its reference."]}}